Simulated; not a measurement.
{"formula": "Au2P7", "space_group": "C2/m", "property": "Mössbauer parameters", "of": {"nucleus": "197Au"}, "method": {"name": "r²SCAN", "program": "dft", "known_error": "Those of linear gold(I) were 11 to 38% too small, and those of square-planar gold(III) up to 1.9 mm/s off, most of all where the measured one is near zero."}, "notes": ["Spin–orbit coupling is left out, which can move the gradients at and beside Au. In our tests it moved some heavy elements' by next to nothing, and Bi's in Bi₂Se₃ by over half.", "Where the asymmetry is near 1, the signs and Vzz's axis say little.", "The line was fitted to shifts from −1.47 to +2.45 mm/s, so one outside that range may be further off."], "values": {"sites": {"Au1": {"isomer_shift_mm_per_s": null, "quadrupole_splitting_mm_per_s": -5.77, "Vzz_1e21_V_per_m2": -53.4, "asymmetry": 0.33, "Vzz_axis": "towards a neighbouring P"}, "Au2": {"isomer_shift_mm_per_s": null, "quadrupole_splitting_mm_per_s": -0.28, "Vzz_1e21_V_per_m2": -2.32, "asymmetry": 0.91, "Vzz_axis": "towards a neighbouring P"}, "Au3": {"isomer_shift_mm_per_s": null, "quadrupole_splitting_mm_per_s": 0.7, "Vzz_1e21_V_per_m2": 6.24, "asymmetry": 0.6, "Vzz_axis": "along b"}, "Au4": {"isomer_shift_mm_per_s": null, "quadrupole_splitting_mm_per_s": -3.87, "Vzz_1e21_V_per_m2": -36.1, "asymmetry": 0.26, "Vzz_axis": "towards a neighbouring P"}}}, "structure": {"cell": {"a": 13.214, "b": 7.509, "c": 15.033, "beta": 108.65}, "sites": [["Au", "4i", 0.0593, 0, 0.3012], ["Au", "4i", 0.155, 0, 0.9736], ["Au", "4i", 0.2713, 0, 0.5715], ["Au", "4i", 0.4184, 0, 0.2063], ["P", "4i", 0.116, 0, 0.8025], ["P", "4i", 0.2372, 0, 0.3999], ["P", "4i", 0.3518, 0, 0.0393], ["P", "4i", 0.4662, 0, 0.6344], ["P", "8j", 0.0127, 0.2565, 0.5758], ["P", "8j", 0.0901, 0.273, 0.0218], ["P", "8j", 0.1263, 0.3479, 0.1725], ["P", "8j", 0.1892, 0.247, 0.6258], ["P", "8j", 0.2042, 0.2344, 0.7789]], "relaxed_in": "r²SCAN", "starting_structure": "a guess, made by putting other elements into another crystal's structure, and relaxing or resizing it with learned potentials"}, "ground_state": {"method": "r²SCAN", "program": "dft", "energy_above_hull_meV_per_atom": 18, "magnetic_order": "none"}, "notes_on_the_results": {"notes": ["The parameters are for atoms at rest. Velocities are for the γ ray of 77.3 keV. The splitting has the sign of eQVzz, for the ground level's tabulated quadrupole moment Q of +547 mb (Stone, IAEA, INDC(NDS)-0833, 2021). A site's number counts its element's sites in the structure's order.", "At Au1 the isomer shift comes out as +3.04 mm/s.", "At Au2 the isomer shift comes out as +0.73 mm/s.", "At Au3 the isomer shift comes out as +0.81 mm/s.", "At Au4 the isomer shift comes out as +1.91 mm/s.", "By Löwdin's projections in the DFT code, Au1's d orbitals hold 9.67 electrons, and dxy + dx²−y² − (dxz + dyz)/2 − dz² is +0.20, with z along the axis of Vzz; Au3's d orbitals hold 9.64 electrons, and dxy + dx²−y² − (dxz + dyz)/2 − dz² is 0.00, with z along the axis of Vzz; Au4's d orbitals hold 9.63 electrons, and dxy + dx²−y² − (dxz + dyz)/2 − dz² is +0.13, with z along the axis of Vzz. These counts move charge from anions to cations, so they compare only between sites with like neighbours, and to about 0.03 electron. A positive imbalance makes Vzz more positive, but uneven p orbitals, which aren't counted, often outweigh it.", "The isomer shift is against a source in Pt, from the density at the nucleus by a straight line that is fitted to the measured shifts of 12 sites. It misses those by nearly a fifth of their range, so the shift isn't given as a value.", "The remaining notes are on the crystal's structure and ground state.", "At its size, the gap in r²SCAN is typically 20 to 40% too narrow, by our tests, and can be under half the real one."]}, "run_times": {"this_property": ["r²SCAN single point with electric field gradients (36 atoms, 64 k-points): 41 s on 4 vCPUs (Intel Xeon).", "r²SCAN single point (36 atoms, 64 k-points): 17 s on 16 vCPUs (AMD EPYC).", "Together these used 7.3 vCPU-minutes."]}}